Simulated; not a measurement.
{"formula": "Mg5Se4S", "space_group": "Immm", "property": "Seebeck coefficient against doping and temperature", "of": {"carriers": "electrons"}, "method": {"name": "Boltzmann equation at a constant relaxation time, on HSE06's bands with spin–orbit coupling, as our own script fitted them to its levels and r²SCAN's", "program": "The DFT code and BoltzTraP2 26.3.1", "known_error": "In our only tests with gaps over 1 eV in r²SCAN, on three oxides and TiCoSb, whose gaps reach 2.2 eV, it fell short of all 14 measured coefficients, typically by a third. Our checks add no k-points between the lines that a note describes, so a value can occasionally be off by several times what they show, above all where many bands cross near an edge, as in a supercell."}, "notes": ["Each mass is that of one parabolic band with as many electrons and the same conductivity or Seebeck coefficient.", "The values without an axis are for grains of all orientations side by side.", "While one sign of carrier conducts, the coefficient depends on how the relaxation time changes with energy, and not on its length. The second set of values has scattering in proportion to the density of states, which in doped crystals missed measurements by more, nearly always falling short, and sometimes had the wrong sign.", "The highest power factor is sought among the dopings of 10¹⁷ to 10²¹ per cm³ that give the coefficient the carriers' own sign, and leave the Fermi level within 0.5 eV of the gap.", "Doping only moves the Fermi level in the static crystal's bands, which is crude at 10²¹ per cm³. Phonon drag and polarons are left out, and whether the crystal can be so doped or so heated isn't calculated.", "The remaining notes are on the crystal's structure and ground state.", "The gap in r²SCAN is typically 20 to 30% too narrow, by our tests."], "values": {"net_doping_per_cm3": [1e+18, 1e+19, 1e+20, 1e+21], "seebeck_coefficient_microvolt_per_K": {"300 K": [-435, -242, -85, null], "600 K": [-524, -327, -146, null], "900 K": [-576, -379, -190, null]}, "seebeck_coefficient_with_scattering_by_density_of_states_microvolt_per_K": {"300 K": [-391, -200, -56, null], "600 K": [-477, -281, -107, null], "900 K": [-528, -331, -146, null]}, "seebeck_coefficient_by_axis_microvolt_per_K": {"a": {"300 K": [-436, -243, -86, null], "600 K": [-526, -330, -149, null], "900 K": [-580, -383, -195, null]}, "b": {"300 K": [-434, -241, -85, null], "600 K": [-525, -329, -149, null], "900 K": [-579, -382, -194, null]}, "c": {"300 K": [-436, -242, -83, null], "600 K": [-520, -323, -138, null], "900 K": [-569, -371, -182, null]}}, "conductivity_over_relaxation_time_1e18_per_ohm_m_s": {"300 K": [0.094, 0.94, 9.0, null], "600 K": [0.09, 0.9, 8.7, null], "900 K": [0.086, 0.86, 8.3, null]}, "conductivity_over_relaxation_time_by_axis_1e18_per_ohm_m_s": {"a": {"300 K": [0.094, 0.94, 9.1, null], "600 K": [0.091, 0.91, 8.9, null], "900 K": [0.088, 0.88, 8.7, null]}, "b": {"300 K": [0.095, 0.95, 9.1, null], "600 K": [0.092, 0.91, 8.9, null], "900 K": [0.088, 0.88, 8.6, null]}, "c": {"300 K": [0.093, 0.92, 8.9, null], "600 K": [0.088, 0.87, 8.3, null], "900 K": [0.082, 0.81, 7.7, null]}}, "fermi_level_above_the_conduction_band_bottom_eV": {"300 K": [-0.06, 0.0, 0.12, null], "600 K": [-0.19, -0.06, 0.1, null], "900 K": [-0.33, -0.15, 0.06, 0.5]}, "conductivity_mass_in_electron_masses": {"300 K": [0.3, 0.3, 0.31, null], "600 K": [0.31, 0.31, 0.32, null], "900 K": [0.33, 0.33, 0.34, null]}, "seebeck_mass_in_electron_masses": {"300 K": [0.64, 0.64, 0.64, null], "600 K": [0.63, 0.63, 0.63, null], "900 K": [0.63, 0.63, 0.63, null]}, "highest_power_factor_over_relaxation_time_1e10_W_per_m_K2_s": {"300 K": 7.1, "600 K": 18, "900 K": null}, "doping_at_that_power_factor_per_cm3": {"300 K": 4e+19, "600 K": 1e+20, "900 K": null}, "seebeck_coefficient_at_that_power_factor_microvolt_per_K": {"300 K": -134, "600 K": -143, "900 K": null}, "gap_of_these_bands_eV": 2.64}, "structure": {"cell": {"a": 3.83, "b": 5.422, "c": 19.167}, "sites": [["Mg", "2a", 0, 0, 0], ["Mg", "4i", 0, 0, 0.2016], ["Mg", "4i", 0, 0, 0.4055], ["Se", "4j", 0.5, 0, 0.0991], ["Se", "4j", 0.5, 0, 0.302], ["S", "2d", 0.5, 0, 0.5]], "relaxed_in": "r²SCAN", "starting_structure": "a calculated one from the Alexandria database"}, "ground_state": {"method": "r²SCAN", "program": "dft", "energy_above_hull_meV_per_atom": 17, "magnetic_order": "none"}, "notes_on_the_results": {"notes": ["The bands are r²SCAN's, corrected by a fit to HSE06's own levels at 39 k-points. Near the edges the fit misses a point that is left out of it by about 2 meV, on average.", "The bands have a gap of 2.64 eV, against a gap of 2.45 eV in r²SCAN with spin–orbit coupling.", "Within 0.3 eV of their bottom, the conduction bands have minima at the zone-boundary point k = (0.5, 0, 0.5) (2 valleys) and at the zone-boundary point k = (0, 0, 1) (one valley). Here k is in the reciprocal axes of the conventional cell. Valleys with a barrier of under 15 meV between them count as one. Where two bands cross, the interpolation can make the crossing look like a valley.", "The sums count the calculated bands' states within 1.2 eV of the band edges, with BoltzTraP2's limit on the Fermi function's argument (fd._FD_XMAX) set to 60. For the second set, our script finds the mean squared velocity at each energy in bins of 0.005 meV, on up to eight randomly shifted k-meshes.", "BoltzTraP2 interpolated the bands from 464 k-points that symmetry leaves distinct, and misses further points near the edges by about 1 meV. The crystal's lattice planes lie up to 9.6 Å apart, so each k-point near a band edge was put on a line of 16 across the zone, at right angles to those planes. As a check, the sums were repeated with lines of half as many, and with a Fourier series that is smoother from one line to the next, each time with other random shifts. That changes the given tables of Seebeck coefficients and conductivities by 2% or less, with a coefficient's size taken as at least 86 μV/K and at most 500. Any that it changes by over 5%, or doesn't give, is null, as is an axis's coefficient wherever its conductivity is. So is any mass or power factor that rests on one, or itself changes by over 10%, or whose best doping isn't settled.", "A Seebeck coefficient is also null where the Fermi level would lie over 0.5 eV beyond the gap, which wasn't calculated."]}, "run_times": {"this_property": ["r²SCAN+SOC single point with band energies, 7 runs (10 atoms, 48 k-points): from 10 s (bands at 9 k-points) to 75 s (bands at 86 k-points) on 16 vCPUs, summing to 4.5 min.", "r²SCAN+SOC single point with band energies (10 atoms, 48 k-points, bands at 6 k-points): 19 s on 4 vCPUs (AMD EPYC).", "Gaussian-process model of a hybrid's correction to the bands, 3 runs: 1 to 2 s each on 4 vCPUs (AMD EPYC), summing to 4 s.", "HSE06+SOC single point with band energies, 2 runs (10 atoms, 25 k-points, light settings): 95 s (bands at 12 k-points) and 2.2 min (bands at 18 k-points) on 16 vCPUs (AMD EPYC).", "BoltzTraP2, band interpolation and Boltzmann transport, 3 runs (10 atoms, 9 bands): from 13 s to 18 s (both of those: 464 irreducible k-points) on 4 vCPUs (AMD EPYC), summing to 47 s.", "BoltzTraP2, band interpolation and search for valleys (10 atoms, 9 bands, 212 irreducible k-points): 4 s on 4 vCPUs (AMD EPYC).", "Together these used 2.3 vCPU-hours."]}}